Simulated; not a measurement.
{"formula": "Ta3RhBe8", "space_group": "P3m1", "property": "relaxed structure and formation energy", "method": {"name": "r²SCAN", "program": "dft", "known_error": "On alloys and other crystals with few anions or none in our tests, it missed measured formation enthalpies by 0.05 eV per atom and volumes by 1.5% on average. Its competing phases and elements may have used any of our builds. Put on one zero, their energies agreed within 0.13 meV per atom in nine of ten, but about one magnetic run in fifty ended in another state."}, "notes": ["A learned potential took the relaxation's first steps, and DFT finished it. No distortion of lower symmetry was looked for, except any that an order of spins or orbitals brings, so the crystal may be unstable against one.", "The values with spin–orbit coupling rest on a further run, with no atom moved. All the others leave it out.", "The hull is built from a list of measured and predicted phases of these elements, in the same method. Most of those were relaxed by a learned potential and then loosely by DFT, which in a few left the potential's cell as it was.", "In our tests the cohesive energies of 22 transition metals missed by 0.4 eV per atom on average, and a compound carries its elements' errors in proportion.", "The states at the Fermi level are averaged over about 0.1 eV.", "A label such as Ta1 counts that element's sites, in the structure's order.", "The formation energy is relative to bcc Ta, fcc Rh and hcp Be.", "Our list of phases has no other structure of this formula, so none was compared."], "values": {"formation_energy_eV_per_atom": -0.354, "energy_above_hull_meV_per_atom": 0, "cohesive_energy_eV_per_atom": 5.33, "band_gap_eV": 0.0, "states_at_fermi_level_per_eV_per_atom": 0.34, "unenhanced_sommerfeld_coefficient_mJ_per_K2_per_mol_of_atoms": 0.81, "density_g_per_cm3": 9.12, "volume_Å3_per_atom": 10.89, "magnetic_order": "none", "formation_energy_with_spin_orbit_eV_per_atom": -0.356, "band_gap_with_spin_orbit_eV": 0.0, "states_at_fermi_level_with_spin_orbit_per_eV_per_atom": 0.34, "dimensions_of_bonding": 3, "is_polar": true, "nearest_neighbours_Å": {"Be–Be": 2.22, "Ta–Be": 2.61, "Rh–Be": 2.63}, "neighbours": {"Ta1": "12 Be (3 at 2.61, 3 at 2.64 and 6 at 2.67 Å), 3 Rh at 2.77 Å and 1 Ta at 2.77 Å", "Ta2": "12 Be (6 at 2.63, 3 at 2.67 and 3 at 2.68 Å) and 4 Ta (1 at 2.77 and 3 at 2.80 Å)", "Ta3": "12 Be (6 at 2.62, 3 at 2.65 and 3 at 2.71 Å), 1 Rh at 2.68 Å and 3 Ta at 2.80 Å", "Rh": "12 Be (6 at 2.63, 3 at 2.65 and 3 at 2.67 Å) and 4 Ta (1 at 2.68 and 3 at 2.77 Å)", "Be1": "6 Be (3 at 2.23 and 3 at 2.32 Å) and 6 Ta (3 at 2.65 and 3 at 2.67 Å) [icosahedron]", "Be2": "6 Be at 2.27 Å, 3 Ta at 2.64 Å and 3 Rh at 2.65 Å [icosahedron]", "Be3": "6 Be at 2.23 to 2.32 Å, 5 Ta (2 at 2.63, 2 at 2.67 and 1 at 2.71 Å) and 1 Rh at 2.67 Å [icosahedron]", "Be4": "6 Be at 2.22 to 2.30 Å, 4 Ta (1 at 2.61, 2 at 2.62 and 1 at 2.68 Å) and 2 Rh at 2.63 Å [icosahedron]"}, "lowest_mixture_of_other_formulas": [{"formula": "TaBe3", "space_group": "R-3m", "share_of_atoms": 0.667, "formation_energy_eV_per_atom": -0.264, "structure_is_from": "the Materials Project"}, {"formula": "Ta2RhBe2", "space_group": "P4/mbm", "share_of_atoms": 0.208, "formation_energy_eV_per_atom": -0.448, "structure_is_from": "OQMD"}, {"formula": "RhBe2", "space_group": "Cmcm", "share_of_atoms": 0.125, "formation_energy_eV_per_atom": -0.588, "structure_is_from": "Alexandria"}], "energy_above_that_mixture_meV_per_atom": -11}, "structure": {"cell": {"a": 4.516, "c": 7.402}, "sites": [["Ta", "1a", 0, 0, 0], ["Ta", "1a", 0, 0, 0.3743], ["Ta", "1b", "1/3", "2/3", 0.5135], ["Rh", "1b", "1/3", "2/3", 0.8752], ["Be", "1c", "2/3", "1/3", 0.4495], ["Be", "1c", "2/3", "1/3", 0.9416], ["Be", "3d", 0.498, 0.502, 0.1919], ["Be", "3d", 0.8364, 0.1636, 0.6923]], "relaxed_in": "r²SCAN", "before_relaxation": {"source": "a guess, made by putting other elements into another crystal's structure, and relaxing or resizing it with learned potentials", "space_group": "P3m1", "cell": {"a": 4.513, "c": 7.387}, "sites": [["Ta", "1a", 0, 0, 0], ["Ta", "1a", 0, 0, 0.3745], ["Ta", "1b", "1/3", "2/3", 0.5099], ["Rh", "1b", "1/3", "2/3", 0.877], ["Be", "1c", "2/3", "1/3", 0.4515], ["Be", "1c", "2/3", "1/3", 0.9403], ["Be", "3d", 0.4983, 0.5017, 0.1899], ["Be", "3d", 0.8358, 0.1642, 0.6923]]}}, "notes_on_the_results": {"notes": ["The relaxed crystal is itself among the listed phases, one built by analogy with a form of Ta₃OsBe₈.", "No lower state came from starting with parallel or opposed spins."]}, "run_times": {"relaxation_and_ground_state": ["The learned potential PET-MAD, first guess at the structure, which DFT may not use (12 atoms): 15 s on 4 vCPUs (AMD EPYC).", "r²SCAN single point, 9 runs (12 atoms): from 11 s (288 k-points, light settings) to 24 s (847 k-points) on 4 vCPUs (Intel Xeon), summing to 2.9 min.", "r²SCAN single point, 2 runs (24 atoms, 144 k-points, spin-polarised, light settings): 10 s each on 16 vCPUs (Intel Xeon).", "r²SCAN relaxation (12 atoms, 320 k-points, 6 steps): 10 s on 16 vCPUs (Intel Xeon).", "r²SCAN single point with band energies (12 atoms, 450 k-points, bands at 202 k-points): 16 s on 16 vCPUs (Intel Xeon).", "r²SCAN single point with density of states (12 atoms, 196 k-points, 1,568-point k-mesh for the density of states): 9 s on 16 vCPUs (Intel Xeon).", "r²SCAN+SOC single point with density of states (12 atoms, 196 k-points, 1,568-point k-mesh for the density of states): 26 s on 16 vCPUs (Intel Xeon).", "Together these used 34 vCPU-minutes."]}}